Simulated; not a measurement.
{"formula": "LiZn2Mn3O8", "space_group": "C2/m", "property": "magnetic ground state among collinear orders", "method": {"name": "r²SCAN+U (U = 1.7 eV on Mn)", "program": "dft", "known_error": "On oxides and halides with a U in our tests, it told rightly whether a magnet has a net moment or is an antiferromagnet in 158 of 184, missed measured ordered moments by 0.3 μB on average, and gave an order to 10 of 11 that really have none. Its competing phases and elements may have used any of our builds. Put on one zero, their energies agreed within 0.13 meV per atom in nine of ten, but about one magnetic run in fifty ended in another state."}, "notes": ["The moments are spins alone, and a site's is that within a sphere whose radius is about 0.4 of its atom's shortest bond.", "A label such as Mn1 counts that element's sites, in the structure's order.", "In our tests on oxides, the gap in r²SCAN with a U missed measured ones by 0.5 eV on average, and was about as often too wide as too narrow."], "caution": "Some of these results are doubtful; see the notes after them.", "values": {"magnetic_order": "ferromagnetic", "kind_of_order_is_decided_in_this_method": false, "net_moment_μB_per_formula_unit": 10.0, "magnetisation_T": 0.83, "site_moments_μB": {"Mn1": 3.33, "Mn2": 2.67}, "list_of_orders": [{"order": "parallel spins", "energy_meV_per_magnetic_atom": 0}, {"order": "spins opposed in none of the Mn2–Mn2 pairs at 2.88 Å, none of the Mn1–Mn2 pairs at 2.97 Å, all at 4.94 Å and all of the Mn2–Mn2 pairs at 5.09 Å", "energy_meV_per_magnetic_atom": 0.4}, {"order": "spins opposed in half of the Mn2–Mn2 pairs at 2.88 Å, 1/4 of the Mn1–Mn2 pairs at 2.97 Å, 1/4 at 4.94 Å and half of the Mn2–Mn2 pairs at 5.09 Å", "energy_meV_per_magnetic_atom": 11.9}, {"order": "spins opposed in all of the Mn2–Mn2 pairs at 2.88 Å, half of the Mn1–Mn2 pairs at 2.97 Å, half at 4.94 Å and all of the Mn2–Mn2 pairs at 5.09 Å", "energy_meV_per_magnetic_atom": 27}]}, "structure": {"cell": {"a": 10.18, "b": 5.762, "c": 5.682, "beta": 122.61}, "sites": [["Li", "2a", 0, 0, 0], ["Zn", "4i", 0.3942, 0, 0.6302], ["Mn", "2c", 0, 0, 0.5], ["Mn", "4e", 0.25, 0.25, 0], ["O", "4i", 0.2457, 0, 0.2197], ["O", "4i", 0.2602, 0, 0.786], ["O", "8j", 0.0296, 0.2308, 0.7662]], "relaxed_in": "r²SCAN+U (U = 1.7 eV on Mn)", "starting_structure": "a guess, made by putting other elements into another crystal's structure, and relaxing or resizing it with learned potentials"}, "ground_state": {"method": "r²SCAN+U", "program": "dft", "energy_above_hull_meV_per_atom": 6}, "notes_on_the_results": {"notes": ["By their coarse meshes of k-points, the list's energies can be several meV off.", "The magnetic order is undecided, since the lowest states are too close to rank with confidence. One of them has opposed spins and no net moment, and the values are for another.", "This is the lowest state found from ten collinear starts. The list's distances and energies, per Mn, are from rougher runs with fewer k-points, on the structure relaxed from parallel spins. With the full k-points, and relaxed only where that promised a gain, the best other state lies 0.4 meV per Mn higher. The gap depends on the order: in r²SCAN+U and on the same k-points, another state, with opposed spins and no net moment, has a gap that is 0.54 eV wider. The list leaves out further states, from +16.9 up.", "The electrons with a U may settle in several states, and this is the lowest that a search found in this cell."]}}